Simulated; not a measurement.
{"formula": "YCoSi2", "space_group": "Cmcm", "property": "surface energy and work function", "of": {"face": "(0 1 0)", "termination": "Si, with Y at 1.05 Å beneath it as cut"}, "method": {"name": "r²SCAN on a slab", "program": "dft", "known_error": "In our r²SCAN tests, work functions were 0.2 eV too low on average and up to 0.7 (37 faces of 16 crystals), and five elements' mean surface energies within 21% of measurement; compounds' are untested."}, "notes": ["The surface stress is rough: in our test on one face of a metal, it went from 0.8 to 1.9 N/m with the mesh and the thickness.", "The cut breaks 25.1 Y–Si (3.17 Å) and 12.6 Si–Si (2.43 Å) bonds per nm², for the two new faces together.", "The slab is bare and stoichiometric. A learned potential (PET-OMat) chose its cut and starting positions, from which r²SCAN relaxed it. A reconstruction may have been missed, and no other thickness was tried."], "caution": "Some of these results are doubtful; see the notes after them.", "values": {"surface_energy_J_per_m2": 1.82, "work_function_eV": 4.77, "tensile_surface_stress_averaged_over_directions_N_per_m": -0.1, "outer_atoms_move_out_from_slab_middle_A": {"Si": -0.11}}, "structure": {"cell": {"a": 4.024, "b": 16.178, "c": 3.958}, "sites": [["Y", "4c", 0, 0.1085, 0.25], ["Co", "4c", 0, 0.3205, 0.25], ["Si", "4c", 0, 0.4567, 0.25], ["Si", "4c", 0, 0.7501, 0.25]], "relaxed_in": "r²SCAN", "starting_structure": "a calculated one from the Materials Project", "slab": {"atoms": 16, "thickness_A": 16.2, "surface_cell": {"a": 3.96, "b": 4.02, "gamma": 90.0}}}, "ground_state": {"method": "r²SCAN", "program": "dft", "energy_above_hull_meV_per_atom": 0, "magnetic_order": "none"}, "notes_on_the_results": {"notes": ["The final run, on a finer mesh than the relaxation's, leaves forces of up to 0.10 eV/Å, so the moves are rough."]}, "run_times": {"this_property": ["The learned potential PET-OMat, first guess at the structure, which DFT may not use (8 atoms): 8 s on 4 vCPUs (Intel Xeon).", "The learned potential PET-OMat, screening and relaxations of candidate slabs, 4 runs (at most 112 atoms): from 27 s (1 face) to 4.7 min (13 faces) on 16 vCPUs, summing to 6.4 min.", "r²SCAN relaxation in a fixed cell, 3 runs (cell with vacuum): from 15 s (16 atoms, 90 k-points, 4 steps) to 28 s (24 atoms, 45 k-points, 5 steps) on 16 vCPUs (AMD EPYC), summing to 67 s.", "r²SCAN single point, 6 runs: from 17 s (8 atoms, 1,666 k-points) to 34 s (24 atoms, 98 k-points, cell with vacuum) on 16 vCPUs (AMD EPYC), summing to 2.3 min.", "Together these used 2.6 vCPU-hours.", "These runs were for 3 cuts of its faces together."]}}